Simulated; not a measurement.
{"formula": "Mg2NiCuGa4", "space_group": "Amm2", "property": "Bader charges", "method": {"name": "r²SCAN, with Bader's analysis of the density", "program": "our DFT code", "known_error": "In our tests on over 100 crystals, our DFT code's and VASP's mean charges of an element differed by 0.01 e in the median, and by about 0.3 e at most, in perchlorates, where our DFT code's match a calculation with all the electrons."}, "notes": ["A Bader charge is not an oxidation state: in a salt it's usually smaller, and in an alloy it also counts how the atoms share the space.", "Our own script averages the atoms' charges, and gives any maximum of the density on a bond between two like atoms of a non-metal or metalloid to those atoms.", "Electrons between the atoms, as in an electride, count as an atom's unless the density has a maximum there."], "structure": {"cell": {"a": 6.828, "b": 3.955, "c": 9.201}, "sites": [["Mg", "2a", 0, 0, 0], ["Mg", "2b", 0.5, 0, 0.1385], ["Ni", "2a", 0, 0, 0.2847], ["Cu", "2b", 0.5, 0, 0.8524], ["Ga", "4c", 0.1921, 0, 0.7091], ["Ga", "4c", 0.2993, 0, 0.4276]], "relaxed_in": "r²SCAN", "starting_structure": "a calculated one from the Open Quantum Materials Database"}, "values": {"mean_charges_e": {"Mg": 1.6, "Ni": -1.02, "Cu": -0.93, "Ga": -0.31}, "mean_basin_volumes_Å3": {"Mg": 6.2, "Ni": 17.6, "Cu": 17.9, "Ga": 19.1}}, "ground_state": {"method": "r²SCAN", "program": "our DFT code", "energy_above_hull_meV_per_atom": 2, "magnetic_order": "none"}, "run_times": {"this_property": ["Our DFT code, r²SCAN single point with Bader charges (8 atoms, 800 k-points): 52 s on 4 vCPUs (AMD EPYC)."]}}